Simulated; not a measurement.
{"formula": "EuNiF5", "space_group": "C2/c", "property": "electric field gradients and quadrupole couplings", "method": {"name": "r²SCAN+U (U = 2.4 eV on Ni)", "program": "our DFT code", "known_error": "In our tests on 74 crystals, none a known magnet or with a U, 83 quadrupole couplings lay typically 10% from the measured ones, but small ones can be far off, and in four salts with nearly degenerate d orbitals Fe's Mössbauer splittings were mostly 1.6 to 3 times too large."}, "notes": ["The gradients are for atoms at rest. Vzz is the tensor's principal value of largest size. A coupling is the size of eQVzz/h, for the isotope's tabulated quadrupole moment Q (Stone, IAEA, INDC(NDS)-0833, 2021). A site's number counts its element's sites in the structure's order.", "Spin–orbit coupling is left out, which can move the gradients at and beside Eu. In our tests it moved some heavy elements' by next to nothing, and Bi's in Bi₂Se₃ by over half.", "The gradient at Ni is less sure than the known error says. In our repeats of gradients over 0.3 × 10²¹ V/m² that passed our other checks, our DFT code's and VASP's sizes differed by over a quarter at 17 of 48 sites of Ni and 12 of 44 of Ir, against 4% of all others.", "The remaining notes are on the crystal's structure and ground state.", "r²SCAN puts Eu's filled 4f levels too high, which narrows the gap of a compound of divalent Eu or closes it, and its volume can be 5% too small. It also binds trivalent Eu too weakly, by about 0.6 eV for each Eu atom beyond its usual error, in our test against measurement.", "Beside the open 4f shell of trivalent Ce, Eu or Yb, the gap in r²SCAN+U usually opens at the 4f levels, and was 4 to 8 times too narrow in our tests on five oxides.", "r²SCAN+U can choose the wrong magnetic order, or give one to a crystal that really has none."], "caution": "Some of these results are doubtful; see the notes after them.", "values": {"sites": {"Eu": {"Vzz_1e21_V_per_m2": null}, "Ni": {"Vzz_1e21_V_per_m2": -2.72, "asymmetry": 0.59, "Vzz_axis": "towards a neighbouring F", "isotope": "61Ni", "quadrupole_coupling_size_MHz": 10.6, "highest_NQR_line_MHz": 5.62}, "F1": {"Vzz_1e21_V_per_m2": 7.55, "asymmetry": 0.89}, "F2": {"Vzz_1e21_V_per_m2": 4.95, "asymmetry": 0.98}, "F3": {"Vzz_1e21_V_per_m2": 9.07, "asymmetry": 0.04}}}, "structure": {"cell": {"a": 9.057, "b": 6.558, "c": 7.679, "beta": 114.91}, "sites": [["Eu", "4e", 0, 0.445, 0.25], ["Ni", "4a", 0, 0, 0], ["F", "4e", 0, 0.0884, 0.25], ["F", "8f", 0.0158, 0.3049, 0.9703], ["F", "8f", 0.2366, 0.0325, 0.6228]], "relaxed_in": "r²SCAN+U (U = 2.4 eV on Ni)", "starting_structure": "a guess, made by putting other elements into another crystal's structure, and relaxing or resizing it with learned potentials"}, "ground_state": {"method": "r²SCAN+U", "program": "our DFT code", "energy_above_hull_meV_per_atom": 68, "magnetic_order": "antiferromagnetic"}, "notes_on_the_results": {"notes": ["In 10²¹ V/m², Vzz comes out as −1.48 (asymmetry 0.82) at Eu. That isn't given as a value, since the f shell isn't half full, and this calculation can't be relied on for which of its orbitals are filled.", "By Löwdin's projections, Ni's d orbitals hold 8.17 electrons, and dxy + dx²−y² − (dxz + dyz)/2 − dz² is 0.00, with z along the axis of Vzz. These counts move charge from anions to cations, so they compare only between sites with like neighbours, and to about 0.03 electron. A positive imbalance makes Vzz more positive, but uneven p orbitals, which aren't counted, often outweigh it.", "The gradients are those of the magnetic state, whose order, uneven filling of the orbitals or slight distortion can give a site a gradient or an asymmetry that the structure's symmetry forbids. Where it makes a site's atoms differ, the largest is given. Vzz runs from −2.72 to −2.32 at Ni. An NQR line leaves out the hyperfine field of that order, which would split it.", "Where the asymmetry is near 1, Vzz's sign and axis say little.", "The remaining notes are on the crystal's structure and ground state.", "Its Eu has a moment of about 6 μB, which marks it as trivalent, or nearly so. The real trivalent ion has no moment in its ground state, since its orbital moment, which is left out here, cancels its spin. r²SCAN+U also puts its one empty majority-spin 4f level at or just above the Fermi level, which closes any real gap or makes it far too narrow.", "In its magnetic order, a distortion strains the crystal by up to 0.6% and shifts atoms by up to 0.08 Å, which is averaged out in the structure that is given."]}, "run_times": {"this_property": ["Our DFT code, r²SCAN+U single point with electric field gradients (28 atoms, 120 k-points, spin-polarised): 4.2 min on 16 vCPUs (AMD EPYC).", "Our DFT code, r²SCAN+U single point (28 atoms, 120 k-points, spin-polarised): 16 min on 16 vCPUs (Intel Xeon).", "Together these used 5.5 vCPU-hours."]}}